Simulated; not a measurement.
{"formula": "NbMo2Te4Se2", "space_group": "R3m", "property": "Bader charges", "method": {"name": "r²SCAN+rVV10, with Bader's analysis of the density", "program": "our DFT code", "known_error": "In our tests on over 100 crystals, our DFT code's and VASP's mean charges of an element differed by 0.01 e in the median, and by about 0.3 e at most, in perchlorates, where our DFT code's match a calculation with all the electrons."}, "notes": ["A Bader charge is not an oxidation state: in a salt it's usually smaller, and in an alloy it also counts how the atoms share the space.", "Our own script averages the atoms' charges, and gives any maximum of the density on a bond between two like atoms of a non-metal or metalloid to those atoms.", "Electrons between the atoms, as in an electride, count as an atom's unless the density has a maximum there.", "The values leave out spin–orbit coupling."], "caution": "The crystal's structure or ground state is in some doubt; see the notes after the results.", "values": {"mean_charges_e": {"Nb": 1.54, "Mo": 0.67, "Te": -0.32, "Se": -0.81}, "mean_basin_volumes_Å3": {"Nb": 14.1, "Mo": 16.0, "Te": 29.8, "Se": 27.4}}, "structure": {"cell": {"a": 3.518, "c": 61.637}, "sites": [["Nb", "3a", 0, 0, 0], ["Mo", "3a", 0, 0, 0.2246], ["Mo", "3a", 0, 0, 0.4431], ["Te", "3a", 0, 0, 0.0805], ["Te", "3a", 0, 0, 0.139], ["Te", "3a", 0, 0, 0.5287], ["Te", "3a", 0, 0, 0.5872], ["Se", "3a", 0, 0, 0.3066], ["Se", "3a", 0, 0, 0.3602]], "relaxed_in": "r²SCAN+rVV10", "starting_structure": "a calculated one from the Alexandria database"}, "ground_state": {"method": "r²SCAN+rVV10", "program": "our DFT code", "energy_above_hull_meV_per_atom": 3, "magnetic_order": "antiferromagnetic"}, "notes_on_the_results": {"notes": ["The remaining notes are on the crystal's structure and ground state.", "The crystal's relaxation began in space group P3m1 with 9 atoms in the primitive cell, and didn't keep that symmetry.", "DFT often gives a metal weak moments that the real one lacks, so this one's may not be real."]}, "run_times": {"this_property": ["Our DFT code, r²SCAN+rVV10 single point with Bader charges (36 atoms, 192 k-points, spin-polarised): 24 min on 16 vCPUs (AMD EPYC)."]}}